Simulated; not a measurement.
{"formula": "CaTiNi2", "space_group": "P4/mmm", "property": "orbital make-up of the electronic states", "method": {"name": "r²SCAN, with Löwdin's projections of the states", "program": "our DFT code", "known_error": "In our tests on 61 crystals, our DFT code and VASP agreed within 0.05 eV on a centre and 1 point on a share nine times in ten, but another choice of orbitals often changes a share by 10 to 60% of itself, and typically moves a centre by 0.1 eV, or by 0.3 for an early metal's d and 0.7 for a metal's p."}, "notes": ["Our DFT code projects the states on free atoms' orbitals, made orthogonal by Löwdin's method, and our own script averages over energy, so counts and shares are approximate.", "A shell's centre is the mean energy of the middle 80% of its filled states, over all its element's atoms, and its marks are the means around their 10% and 90% points. Its count includes its share of the bonds, so a formally empty shell has one too.", "Energies are from the Fermi level, and states are counted down to −12 eV, or −17 for Ti 3d. A shell may have gaps between its marks, so its centre is a mean and needn't be a level. Weight in a distant band can pull a mark far out, and the centre too.", "Densities of states are of both spins, and are converged to about 5%, except beside narrow peaks and in dips. Those at the Fermi level are averaged over about 0.1 eV, so beside a steep edge they take in its tail.", "The rest of the states lies in shells that aren't named, such as most elements' outer s, or in no orbital, as between the atoms. Most metals' empty p shells aren't projected on, so their neighbours' counts and shares take in part of that weight.", "The empty d shell of Ca is projected on for the shares, and not for the counts.", "The d shell of Ca is wide enough to take in part of the neighbours' states, so its weight at the Fermi level can be too high."], "values": {"filled_shells": {"Ti 3d": {"electrons_per_atom": 3.0, "centre_eV": -2.22, "lower_mark_eV": -3.7, "upper_mark_eV": -0.3}, "Ni 3d": {"electrons_per_atom": 8.9, "centre_eV": -1.97, "lower_mark_eV": -3.0, "upper_mark_eV": -1.0}}, "states_at_the_fermi_level_per_eV_per_atom": 0.69, "mean_states_per_eV_per_atom_in_ranges_from_the_fermi_level": {"−1.5 to 0 eV": 1.17, "−0.3 to 0 eV": 0.81, "0 to 0.3 eV": 0.55, "0 to 1.5 eV": 0.87}, "shares_at_the_fermi_level_percent": {"Ti 3d": 35, "Ni 3d": 29, "Ca 3d": 15, "the rest": 21}, "states_at_the_fermi_level_per_eV_per_atom_of_its_element": {"Ca 3d": 0.4, "Ti 3d": 0.97, "Ni 3d": 0.4}}, "structure": {"cell": {"a": 3.089, "c": 6.818}, "sites": [["Ca", "1a", 0, 0, 0], ["Ti", "1b", 0, 0, 0.5], ["Ni", "2h", 0.5, 0.5, 0.3139]], "relaxed_in": "r²SCAN", "starting_structure": "a calculated one from the Alexandria database"}, "ground_state": {"method": "r²SCAN", "program": "our DFT code", "energy_above_hull_meV_per_atom": 131, "magnetic_order": "none"}, "notes_on_the_results": {"notes": ["Within 1.5 eV of the Fermi level the density of states, per eV and atom and averaged over about 0.1 eV, is highest (2.73) at −1.35 eV. It stays above half of that from −2.73 to −1.12 eV, which reaches beyond those 1.5 eV. Within 1.5 eV of the Fermi level it is lowest (0.49) at +0.25 eV."]}, "run_times": {"this_property": ["Our DFT code, r²SCAN single point with density of states, 2 runs (4 atoms, 720 k-points, 4,410-point k-mesh for the density of states): 40 s each on 4 vCPUs (Intel Xeon).", "Of these, the runs added for the analysis of the shells (methods run: r²SCAN) used 2.7 vCPU-minutes.", "Of these, the runs added for the analysis of the Fermi level (methods run: r²SCAN) used 2.7 vCPU-minutes.", "A calculation may also rest on runs that weren't added for it."]}}